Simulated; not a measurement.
{"formula": "Sr3CaMn2FeO10", "space_group": "I4mm", "property": "electric field gradients and quadrupole couplings", "method": {"name": "r²SCAN+U (U = 1.7 eV on Mn and 2.5 eV on Fe)", "program": "dft", "known_error": "In our tests on 74 crystals, none a known magnet or with a U, 83 quadrupole couplings lay typically 10% from the measured ones, but small ones can be far off, and in four salts with nearly degenerate d orbitals Fe's Mössbauer splittings were mostly 1.6 to 3 times too large."}, "notes": ["The gradients are for atoms at rest. Vzz is the tensor's principal value of largest size. A coupling is the size of eQVzz/h, for the isotope's tabulated quadrupole moment Q (Stone, IAEA, INDC(NDS)-0833, 2021). A site's number counts its element's sites in the structure's order.", "The gradients are those of the magnetic state, whose order, uneven filling of the orbitals or slight distortion can give a site a gradient or an asymmetry that the structure's symmetry forbids. Where it makes a site's atoms differ, the largest is given. An NQR line leaves out the hyperfine field of that order, which would split it.", "The remaining notes are on the crystal's structure and ground state.", "r²SCAN+U can choose the wrong magnetic order, or give one to a crystal that really has none."], "caution": "Some of these results are doubtful; see the notes after them.", "structure": {"cell": {"a": 3.802, "c": 27.574}, "sites": [["Sr", "2a", 0, 0, 0], ["Sr", "2a", 0, 0, 0.134], ["Sr", "2a", 0, 0, 0.4023], ["Ca", "2a", 0, 0, 0.2701], ["Mn", "2a", 0, 0, 0.5624], ["Mn", "2a", 0, 0, 0.8401], ["Fe", "2a", 0, 0, 0.7032], ["O", "2a", 0, 0, 0.4935], ["O", "2a", 0, 0, 0.6334], ["O", "2a", 0, 0, 0.7714], ["O", "2a", 0, 0, 0.909], ["O", "4b", 0, 0.5, 0.0639], ["O", "4b", 0, 0.5, 0.2044], ["O", "4b", 0, 0.5, 0.3377]], "relaxed_in": "r²SCAN+U (U = 1.7 eV on Mn and 2.5 eV on Fe)", "starting_structure": "a calculated one from the Materials Project"}, "values": {"sites": {"Sr1": {"Vzz_1e21_V_per_m2": -2.14, "asymmetry": 0.0, "isotope": "87Sr", "quadrupole_coupling_size_MHz": 15.8, "highest_NQR_line_MHz": 2.64}, "Sr2": {"Vzz_1e21_V_per_m2": 1.06, "asymmetry": 0.0, "isotope": "87Sr", "quadrupole_coupling_size_MHz": 7.79, "highest_NQR_line_MHz": 1.3}, "Sr3": {"Vzz_1e21_V_per_m2": -1.85, "asymmetry": 0.0, "isotope": "87Sr", "quadrupole_coupling_size_MHz": 13.7, "highest_NQR_line_MHz": 2.28}, "Ca": {"Vzz_1e21_V_per_m2": 0.14, "asymmetry": 0.0, "isotope": "43Ca", "quadrupole_coupling_size_MHz": 0.134, "highest_NQR_line_MHz": 0.029}, "Mn1": {"Vzz_1e21_V_per_m2": -1.14, "asymmetry": 0.0, "Vzz_axis": "along c (towards a neighbouring O)", "isotope": "55Mn", "quadrupole_coupling_size_MHz": 9.09, "highest_NQR_line_MHz": 2.73}, "Mn2": {"Vzz_1e21_V_per_m2": -2.53, "asymmetry": 0.0, "Vzz_axis": "along c (towards a neighbouring O)", "isotope": "55Mn", "quadrupole_coupling_size_MHz": 20.2, "highest_NQR_line_MHz": 6.06}, "Fe": {"Vzz_1e21_V_per_m2": -1.12, "asymmetry": 0.0}, "O1": {"Vzz_1e21_V_per_m2": 8.05, "asymmetry": 0.0, "isotope": "17O", "quadrupole_coupling_size_MHz": 4.98, "highest_NQR_line_MHz": 1.49}, "O2": {"Vzz_1e21_V_per_m2": 11.9, "asymmetry": 0.0, "isotope": "17O", "quadrupole_coupling_size_MHz": 7.35, "highest_NQR_line_MHz": 2.21}, "O3": {"Vzz_1e21_V_per_m2": 11.7, "asymmetry": 0.0, "isotope": "17O", "quadrupole_coupling_size_MHz": 7.27, "highest_NQR_line_MHz": 2.18}, "O4": {"Vzz_1e21_V_per_m2": 7.32, "asymmetry": 0.0, "isotope": "17O", "quadrupole_coupling_size_MHz": 4.53, "highest_NQR_line_MHz": 1.36}, "O5": {"Vzz_1e21_V_per_m2": 11.9, "asymmetry": 0.0, "isotope": "17O", "quadrupole_coupling_size_MHz": 7.38, "highest_NQR_line_MHz": 2.21}, "O6": {"Vzz_1e21_V_per_m2": 12.9, "asymmetry": 0.06, "isotope": "17O", "quadrupole_coupling_size_MHz": 7.96, "highest_NQR_line_MHz": 2.39}, "O7": {"Vzz_1e21_V_per_m2": 11.6, "asymmetry": 0.02, "isotope": "17O", "quadrupole_coupling_size_MHz": 7.16, "highest_NQR_line_MHz": 2.15}}}, "ground_state": {"method": "r²SCAN+U", "program": "dft", "energy_above_hull_meV_per_atom": 41, "magnetic_order": "ferromagnetic", "kind_of_order_is_decided_in_this_method": false}, "notes_on_the_results": {"notes": ["At Mn1, a coarser mesh of k-points changes the gradient by 16%.", "At Mn2, a coarser mesh of k-points changes the gradient by 6%.", "By Löwdin's projections, Mn1's d orbitals hold 4.99 electrons, and dxy + dx²−y² − (dxz + dyz)/2 − dz² is −0.04, with z along the axis of Vzz; Mn2's d orbitals hold 4.99 electrons, and dxy + dx²−y² − (dxz + dyz)/2 − dz² is −0.05, with z along the axis of Vzz. These counts move charge from anions to cations, so they compare only between sites with like neighbours, and to about 0.03 electron. A positive imbalance makes Vzz more positive, but uneven p orbitals, which aren't counted, often outweigh it.", "At Sr1, Sr2, Sr3, Ca, Fe, O1, O2, O3, O4, O5, O6 and O7, a coarser mesh of k-points may change the gradient by up to a quarter, or by 0.04 × 10²¹ V/m² where it is small.", "The remaining notes are on the crystal's structure and ground state.", "Another structure of this formula, one from the Materials Project in space group I4mm too but with its atoms arranged differently, lies 13 meV per atom below the crystal.", "The magnetic order is undecided, since the lowest states are too close to rank with confidence.", "The Fe ions lie on a symmetry axis and, by a rough count from the net moment, may have their d level partly filled, and no run started from a Jahn–Teller distortion that alternates from ion to ion. So r²SCAN+U could have missed a gap that needs such a distortion, or an order of the orbitals or charges.", "The electrons with a U may settle in several states, and this is the lowest that a search found in this cell.", "The crystal comes out as a metal with its U, which suits insulators: a U favours moments, and an order of charges or orbitals that would open a gap can be missed."]}, "run_times": {"this_property": ["r²SCAN+U single point with electric field gradients, 2 runs (17 atoms, spin-polarised): 74 s (484 k-points) and 1.8 min (1,152 k-points) on 16 vCPUs (AMD EPYC).", "r²SCAN+U single point (17 atoms, 648 k-points, spin-polarised): 83 s on 16 vCPUs (AMD EPYC).", "Together these used 71 vCPU-minutes."]}}